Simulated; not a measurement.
{"formula": "C11H8CdClN3S", "space_group": "P-1", "property": "Bader charges", "method": {"name": "r²SCAN+rVV10, with Bader's analysis of the density", "program": "our DFT code", "known_error": "In our tests on over 100 crystals, our DFT code's and VASP's mean charges of an element differed by 0.01 e in the median, and by about 0.3 e at most, in perchlorates, where our DFT code's match a calculation with all the electrons."}, "notes": ["Sites are numbered by element in the order of the structure's list, and are given only where an element's atoms differ by 0.05 e or more.", "A Bader charge is not an oxidation state: in a salt it's usually smaller, and in an alloy it also counts how the atoms share the space.", "Our own script averages the atoms' charges, and gives any maximum of the density on a bond between two like atoms of a non-metal or metalloid to those atoms.", "The remaining notes are on the crystal's structure and ground state.", "The gap in r²SCAN+rVV10 is typically 20 to 30% too narrow, by our tests."], "values": {"mean_charges_e": {"Cd": 1.25, "C": 0.24, "N": -1.35, "H": 0.09, "S": 0.16, "Cl": -0.68}, "charges_of_unlike_sites_e": {"C1": 0.54, "C2": 0.54, "C3": -0.02, "C4": -0.02, "C5": 0.55, "C6": -0.03, "C7": 0.55, "C8": 0.56, "C9": -0.02, "C10": -0.01, "C11": -0.01, "N1": -1.33, "N2": -1.33, "N3": -1.4}, "mean_basin_volumes_Å3": {"Cd": 15.9, "C": 10.3, "N": 16.1, "H": 6.2, "S": 28.8, "Cl": 31.3}}, "structure": {"cell": {"a": 7.56, "b": 9.268, "c": 9.466, "alpha": 104.42, "beta": 105.48, "gamma": 105.06}, "sites": [["Cd", "2i", 0.0216, 0.2917, 0.4163], ["C", "2i", 0.0567, 0.3059, 0.0907], ["C", "2i", 0.1064, 0.8455, 0.9543], ["C", "2i", 0.1085, 0.3643, 0.9798], ["C", "2i", 0.2123, 0.9397, 0.1101], ["C", "2i", 0.2211, 0.0188, 0.4836], ["C", "2i", 0.2723, 0.4999, 0.0287], ["C", "2i", 0.2767, 0.0348, 0.8735], ["C", "2i", 0.3171, 0.5117, 0.2903], ["C", "2i", 0.352, 0.0869, 0.1461], ["C", "2i", 0.3807, 0.5747, 0.1866], ["C", "2i", 0.3835, 0.1365, 0.0255], ["N", "2i", 0.1425, 0.8931, 0.8386], ["N", "2i", 0.1598, 0.3815, 0.244], ["N", "2i", 0.2056, 0.1425, 0.4882], ["H", "2i", 0.0242, 0.3061, 0.8563], ["H", "2i", 0.1859, 0.8996, 0.2028], ["H", "2i", 0.2991, 0.0661, 0.775], ["H", "2i", 0.3116, 0.5435, 0.9411], ["H", "2i", 0.3944, 0.5672, 0.4153], ["H", "2i", 0.4349, 0.1618, 0.2666], ["H", "2i", 0.4903, 0.2512, 0.0497], ["H", "2i", 0.5121, 0.6789, 0.2316], ["S", "2i", 0.2512, 0.8492, 0.477], ["Cl", "2i", 0.2278, 0.547, 0.6512]], "relaxed_in": "r²SCAN+rVV10", "starting_structure": "a measured one from the Crystallography Open Database"}, "ground_state": {"method": "r²SCAN+rVV10", "program": "our DFT code", "energy_above_hull_meV_per_atom": 235, "magnetic_order": "none"}, "notes_on_the_results": {"notes": ["The remaining notes are on the crystal's structure and ground state.", "Its volume ends 5% smaller than in the measured structure from which it began. The calculation leaves out thermal and zero-point expansion."]}, "run_times": {"this_property": ["Our DFT code, r²SCAN+rVV10 single point with Bader charges (50 atoms, 80 k-points): 52 s on 16 vCPUs (AMD EPYC)."]}}